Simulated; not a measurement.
{"formula": "Rb2NaUF8", "space_group": "I-4m2", "property": "effective masses", "method": {"name": "r²SCAN+U without spin–orbit coupling or phonons, as the bare bands' conductivity masses, averaged over each edge's carriers at 300 K", "program": "The DFT code and BoltzTraP2 26.3.1"}, "notes": ["A carrier's mass is the harmonic mean over directions.", "The distance to the next band is the least at one k-point, among the states within 0.1 eV of the edge.", "A density-of-states mass is that of one band with both spins which would hold as many carriers.", "The moments are held in their order, which a real crystal may have lost at 300 K. Another order, even of nearly the same energy, can halve or double a heavy mass.", "Values are capped at 50 mₑ. A heavier mass is only rough, and the interpolation's noise can make it far too light.", "These masses can depend strongly on the U, and with the same U two codes differed by a quarter in one of our tests. Real carriers in such a crystal may hop as small polarons, which are left out.", "In reality an actinide's 5f bands are much changed by spin–orbit coupling and by correlation, which are left out, so the figures for any edge that is made of them are only a rough guide.", "Coordinates of k are in the reciprocal axes of the conventional cell.", "The remaining notes are on the crystal's structure and ground state.", "The ground state's moments on uranium are the spins alone, without the orbital moments that spin–orbit coupling brings. The real moments on uranium, and their order, may be quite different, or they may vanish.", "In our tests on UO₂, CeO₂ and CeF₃, the gap in r²SCAN+U was about 1 to 3 eV too narrow (against the measured gaps in Chen and Kaltsoyannis, J. Phys. Chem. C 126, 11426, 2022; Lukens et al., Chemical Science, 2023; and Itoh et al., Journal of Luminescence, 2009).", "With spin–orbit coupling a gap in r²SCAN+U is usually too narrow, so it needn't be nearer the real one than the gap without.", "r²SCAN+U can choose the wrong magnetic order, or give one to a crystal that really has none."], "caution": "Some of these results are doubtful; see the notes after them.", "values": {"electron_mass_mₑ": "over 50", "electron_masses_by_direction_mₑ": {"in the ab plane": "over 50", "along c": 47}, "electron_density_of_states_mass_mₑ": 18, "effective_density_of_conduction_states_at_300_K_per_cm3": 2e+21, "conduction_bottom_at": "zone-boundary point k = (0, 0, 1)", "distance_to_the_next_conduction_band_of_its_spin_eV": 0.0, "distance_to_the_conduction_bottom_of_the_other_spin_eV": 0.74, "hole_mass_mₑ": "over 50", "hole_masses_by_direction_mₑ": {"in the ab plane": "over 50", "along c": "over 50"}, "hole_density_of_states_mass_mₑ": 22, "effective_density_of_valence_states_at_300_K_per_cm3": 2.5e+21, "valence_top_at": "zone-boundary point k = (0.5, 0.5, 0.5)", "distance_to_the_next_valence_band_of_its_spin_eV": 1.97, "distance_to_the_valence_top_of_the_other_spin_eV": 2.04}, "structure": {"cell": {"a": 6.091, "c": 11.291}, "sites": [["Rb", "2a", 0, 0, 0], ["Rb", "2c", 0, 0.5, 0.25], ["Na", "2b", 0, 0, 0.5], ["U", "2d", 0, 0.5, 0.75], ["F", "16j", 0.2016, 0.284, 0.6374]], "relaxed_in": "r²SCAN+U (U = 1 eV on uranium)", "starting_structure": "a calculated one from the Alexandria database"}, "ground_state": {"method": "r²SCAN+U", "program": "dft", "energy_above_hull_meV_per_atom": 44, "magnetic_order": "ferromagnetic", "kind_of_order_is_decided_in_this_method": false}, "notes_on_the_results": {"notes": ["Electrons, whose edge lies at the zone-boundary point k = (0, 0, 1): 120 mₑ in the ab plane and 46.6 along c, with a harmonic mean of 80. Their density-of-states mass, that of one band with both spins which would hold as many carriers as all their valleys do, is 18.4 mₑ. At the edge's own wavevector, the next band of its spin lies 0.05 eV higher. Among the states within 0.1 eV of the edge, that vertical distance falls to zero. The other spin's edge lies about 0.74 eV higher.", "Holes, whose edge lies at the zone-boundary point k = (0.5, 0.5, 0.5): 100 mₑ in the ab plane and 140 along c, with a harmonic mean of 110. Their density-of-states mass, that of one band with both spins which would hold as many carriers as all their valleys do, is 21.7 mₑ. At the edge's own wavevector, the next band of its spin lies 2.08 eV lower. Among the states within 0.1 eV of the edge, that vertical distance falls to about 1.97 eV. The other spin's edge lies about 2.04 eV lower.", "HSE06 puts the conduction bottom at zone-boundary point k = (0.5, 0.5, 0), so the electrons' masses may differ from these.", "HSE06 puts the valence top at zone-boundary point k = (0.5, 0.5, 0), so the holes' masses may differ from these.", "The gap of these bands, 1.68 eV, is well under HSE06's, 3.40, so their edges may be other states than the real ones, or have other shapes.", "The remaining notes are on the crystal's structure and ground state.", "The magnetic order is undecided, since the lowest states are too close to rank with confidence."], "on_the_method": {"known_error": "We have no test on magnets or on bands as narrow as its electrons' and holes', whose masses depend strongly on the functional and the U, and whose real carriers often hop as small polarons."}}, "run_times": {"this_property": ["r²SCAN+U single point with band energies, 4 runs (12 atoms, 200 k-points, spin-polarised): from 13 s (bands at 30 k-points) to 33 s (bands at 320 k-points) on 16 vCPUs (AMD EPYC), summing to 91 s.", "r²SCAN+U single point with band energies (12 atoms, 200 k-points, bands at 1 k-point, spin-polarised): 22 s on 4 vCPUs (AMD EPYC).", "BoltzTraP2, band interpolation and Boltzmann transport (12 atoms, 4 bands, 33 irreducible k-points): 3 s on 4 vCPUs (AMD EPYC).", "Together these used 26 vCPU-minutes."]}}